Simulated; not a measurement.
{"formula": "Sn", "space_group": "I4_1/amd", "property": "lattice thermal conductivity", "of": {"temperature_K": 600}, "method": {"name": "the phonons' Boltzmann equation with three-phonon, four-phonon and isotope scattering but none by electrons, and wave-like tunnelling between branches, on forces from r²SCAN", "program": "The DFT code, phono3py 4.13 and FourPhonon 1.3, with our own scripts for the force constants", "known_error": "In our tests near 300 K, some in PBEsol, crystals that were too anharmonic for this method or had imaginary modes came out at 0.3 to 4 times the measured value."}, "notes": ["In r²SCAN the crystal has no gap, or one of under 0.1 eV. Heat that electrons carry, which is most of a good metal's, is left out, and so is their scattering of phonons. In our test, InAs, InSb and black phosphorus, whose calculated gaps are under 0.1 eV, came within 13% of their measured conductivities. Cu, TiC and θ-TaN came within 15% of the lattice's part in published calculations that have that scattering, but W was 4 times as high. Al was about 2 to 3.5 times as high as published even without it.", "The supercells' electrons are smeared by 0.2 eV, which weakens any anomaly that comes from the Fermi surface.", "Wavevectors q are in the reciprocal axes of the conventional cell.", "The values leave out spin–orbit coupling.", "The remaining notes are on the crystal's structure and ground state.", "A real form can lie above another if it is made at high pressure or temperature. DFT can also misrank two forms, as r²SCAN puts rutile above anatase, and hcp Co above bcc.", "r²SCAN puts grey tin, the reference for Sn, about 0.1 eV per atom too far below white tin, the metal (against the real difference in Mehl et al., arXiv:2010.07168). So a metal's formation energy can be about 0.1 eV too high for each Sn atom, as our fit to measured intermetallics also finds, with a wide scatter. That changes its energy above the hull only where elemental Sn is a competing phase."], "caution": "Some of these results are doubtful; see the notes after them.", "structure": {"origin_choice": 2, "cell": {"a": 5.881, "c": 3.19}, "sites": [["Sn", "4a", 0, 0.75, 0.125]], "relaxed_in": "r²SCAN", "starting_structure": "a measured one from the Crystallography Open Database"}, "values": {"conductivity_W_per_m_K": null}, "ground_state": {"method": "r²SCAN", "program": "dft", "energy_above_hull_meV_per_atom": 126, "magnetic_order": "none"}, "notes_on_the_results": {"notes": ["The conductivity isn't settled at 600 K, since in displacements as large as thermal motion's the cubic forces are 47.0% of the harmonic ones, and we trust this perturbation theory only up to 30%. The fitted force constants give no imaginary phonon.", "Its phonons' widths are on average 11.7% of their frequencies, where we trust this perturbation theory only up to 8%. Without four-phonon scattering, whose calculated rates are unsure once they are so high, the mean width would be 7.5%. The solution itself came to 1.25 W/(m K), as a mean over directions. That and the figures below may be far off, and count as no values. In our tests, crystals that were too anharmonic mostly came out at 0.4 to 0.9 times their measured conductivities, but CuI at 4 times. The force constants were fitted to the forces in 82 randomly displaced supercells.", "By direction, the solution came to 1.39 W/(m K) in the plane of a and b, and 0.96 along c.", "The heat capacity is 1.50 MJ/(m³ K). In displacements as large as classical thermal motion's, the cubic forces are 47% of the harmonic ones. The strongest bonds set that figure, which says little of a loosely held atom. Over all the modes, most of which carry little heat, the phonons' widths are on average 11.7% of their frequencies, and would be 7.5% without four-phonon scattering. Four-phonon collisions make 37% of the scattering of those that carry the heat.", "Half of the heat is carried by phonons below 50 cm⁻¹, and nine tenths below 100, in a spectrum that reaches 134. Half is carried by free paths of over 3.7 nm, in modes that hold 5.0% of the heat capacity. Half is carried by phonons that are faster than 1.8 km/s, and half by those that live longer than 1.7 ps. These medians follow whichever modes still carry the heat, so more scattering can raise them.", "By frequency, in steps of 20 cm⁻¹ from zero, the shares of the heat are 24, 17, 18, 18, 13 and 7%, with 3% above 120. By branch, counted from the lowest at each wavevector, they are 22, 22, 30, 19, 6 and 2%.", "These are the 8 modes with the largest shares of the heat on this mesh of 12,150 wavevectors, each with its number of equivalent wavevectors, its frequency, speed and lifetime, and their joint share: branch 1 at q = (1/15, 0, 1/27), ×8, 10 cm⁻¹, 1.8 km/s, 160 ps, 3.6%; branch 1 at q = (1/15, 0, 0), ×4, 6 cm⁻¹, 1.6 km/s, 250 ps, 2.8%; branch 2 at q = (1/15, 0, 0), ×4, 7 cm⁻¹, 1.9 km/s, 150 ps, 2.2%; branch 3 at q = (1/15, 1/15, 1/27), ×8, 23 cm⁻¹, 3.4 km/s, 25 ps, 1.8%; branch 3 at q = (1/15, 1/15, 0), ×4, 19 cm⁻¹, 3.5 km/s, 38 ps, 1.7%; branch 3 at q = (1/15, 0, 1/27), ×8, 18 cm⁻¹, 3.2 km/s, 20 ps, 1.5%; branch 2 at q = (0, 0, 1/27), ×2, 7 cm⁻¹, 1.7 km/s, 170 ps, 1.2%; branch 1 at q = (0, 0, 1/27), ×2, 7 cm⁻¹, 1.7 km/s, 170 ps, 1.2%. The modes nearest Γ also stand for the longer waves that the mesh misses, so their shares, and those of the lowest frequencies, depend on the mesh. The four-phonon rates are sampled at random, so the lifetime and share of a mode that is scattered mostly that way can be far off.", "It would be 78% higher without four-phonon scattering, the same with one isotope of each element, and 4% lower by relaxation times, which treat every collision as resisting the flow. The rise without four-phonon scattering is more than those collisions' share suggests, partly since it rests on modes with little other scattering, which are sampled coarsely. Tunnelling between modes gives 9% of it, or 0.11 W/(m K), which is left out of the shares of the heat above. Tunnelling isn't calculated again for any figure in grains, with one isotope or without four-phonon scattering. Our own correction for the longest sound waves, which phono3py's mesh samples poorly, gives 7% of the conductivity. In grains of 100 nm, whose walls scatter every phonon, it is 1.04 W/(m K), or 83% as much.", "At 600 K its phonons are strongly damped. Heat then also shifts their frequencies, which is left out, and can change the value by a third or more.", "A separate calculation of its harmonic spectrum, by frozen waves, found no imaginary mode at its own wavevectors.", "The remaining notes are on the crystal's structure and ground state.", "Another structure of this formula, a measured one (COD 9008568) in space group Fd-3m, lies 126 meV per atom below the crystal."]}, "run_times": {"this_property": ["Drawing of randomly displaced supercells: 1 s on 4 vCPUs (Intel Xeon).", "r²SCAN single point, 86 runs: from 12 s (16 atoms, 80 k-points) to 1.9 min (32 atoms, 72 k-points) on 16 vCPUs, summing to 51 min.", "phono3py and FourPhonon, phonon Boltzmann transport with three-phonon scattering and randomly sampled four-phonon processes, after a fit of force constants to given forces (2 atoms, 12,150 three-phonon q-points): 6.3 min on 16 vCPUs (AMD EPYC).", "Together these used 15 vCPU-hours."]}}